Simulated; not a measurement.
{"formula": "MgRh14Ir", "space_group": "P4/mmm", "property": "Mössbauer parameters", "of": {"nucleus": "193Ir"}, "method": {"name": "r²SCAN", "program": "dft", "known_error": "These runs use's own PAW data, which differ from the ground state's."}, "notes": ["Spin–orbit coupling is left out, which can move the gradients at and beside Ir. In our tests it moved some heavy elements' by next to nothing, and Bi's in Bi₂Se₃ by over half."], "values": {"sites": {"Ir": {"isomer_shift_mm_per_s": 0.8, "quadrupole_splitting_mm_per_s": 0.32, "Vzz_1e21_V_per_m2": 2.04, "asymmetry": 0, "Vzz_axis": "along c"}}}, "structure": {"cell": {"a": 5.383, "c": 7.642}, "sites": [["Mg", "1a", 0, 0, 0], ["Rh", "1b", 0, 0, 0.5], ["Rh", "1d", 0.5, 0.5, 0.5], ["Rh", "2e", 0, 0.5, 0.5], ["Rh", "2f", 0, 0.5, 0], ["Rh", "8r", 0.2522, 0.2522, 0.2526], ["Ir", "1c", 0.5, 0.5, 0]], "relaxed_in": "r²SCAN", "starting_structure": "a calculated one from the Alexandria database"}, "ground_state": {"method": "r²SCAN", "program": "dft", "energy_above_hull_meV_per_atom": 17, "magnetic_order": "none"}, "notes_on_the_results": {"notes": ["The parameters are for atoms at rest. Velocities are for the γ ray of 73 keV. The splitting has the sign of eQVzz, for the ground level's tabulated quadrupole moment Q of +751 mb (Stone, IAEA, INDC(NDS)-0833, 2021).", "At Ir, a coarser mesh of k-points changes the quadrupole splitting by 0.04 mm/s.", "By Löwdin's projections in the DFT code, Ir's d orbitals hold 7.82 electrons, and dxy + dx²−y² − (dxz + dyz)/2 − dz² is +0.02, with z along the axis of Vzz. These counts move charge from anions to cations, so they compare only between sites with like neighbours, and to about 0.03 electron. A positive imbalance makes Vzz more positive, but uneven p orbitals, which aren't counted, often outweigh it.", "The isomer shift is against Ir metal, from the density at the nucleus by a straight line that is fitted to the measured shifts of 7 sites. So few sites make the known error itself unsure, and five of them are complex ions, which we calculated in salts of our own choice."]}, "run_times": {"this_property": ["r²SCAN single point with electric field gradients (16 atoms, 864 k-points): 2.5 min on 4 vCPUs (Intel Xeon).", "r²SCAN single point with electric field gradients on a coarser k-mesh as a check (16 atoms, 392 k-points): 28 s on 4 vCPUs (Intel Xeon).", "r²SCAN single point (16 atoms, 972 k-points): 26 s on 16 vCPUs (Intel Xeon).", "Together these used 19 vCPU-minutes."]}}